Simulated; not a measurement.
{"formula": "C16H11AgF2N3O2P", "space_group": "P-1", "property": "spin–orbit splittings at the band edges", "method": {"name": "r²SCAN with spin–orbit coupling", "program": "dft", "known_error": "In our tests on 11 semiconductors with no atom heavier than tellurium, r²SCAN's split-off energies were typically 5% under the measured ones (in Carrier and Wei, arXiv:cond-mat/0403409), while its gaps are usually too narrow, and its spin splittings have had only one test against measurement (Sakano et al., arXiv:1205.3005)."}, "notes": ["The bands, and so the gap, were made self-consistent with spin–orbit coupling, with no atom moved.", "The crystal has an inversion, which with time reversal keeps every level twofold, so no band's spins are split.", "Coordinates of k are in the reciprocal axes of the conventional cell.", "The remaining notes are on the crystal's structure and ground state.", "r²SCAN+rVV10 puts Cu's and Ag's filled d levels too high, so such a compound's gap is typically 0.6 to 1.1 eV too narrow, and can close."], "caution": "The crystal's structure or ground state is in some doubt; see the notes after the results.", "structure": {"cell": {"a": 6.984, "b": 8.06, "c": 15.071, "alpha": 101.1, "beta": 88.68, "gamma": 107.06}, "sites": [["Ag", "2i", 0.1359, 0.4323, 0.0512], ["C", "2i", 0.0062, 0.5873, 0.2383], ["C", "2i", 0.0459, 0.7142, 0.7824], ["C", "2i", 0.0737, 0.407, 0.6768], ["C", "2i", 0.1265, 0.7209, 0.6981], ["C", "2i", 0.1427, 0.5641, 0.6433], ["C", "2i", 0.2236, 0.5654, 0.557], ["C", "2i", 0.2587, 0.0431, 0.4921], ["C", "2i", 0.2926, 0.5705, 0.4822], ["C", "2i", 0.279, 0.056, 0.3979], ["C", "2i", 0.3087, 0.2671, 0.8756], ["C", "2i", 0.366, 0.5761, 0.3994], ["C", "2i", 0.4009, 0.572, 0.9014], ["C", "2i", 0.3982, 0.2579, 0.7928], ["C", "2i", 0.4309, 0.5836, 0.3241], ["C", "2i", 0.494, 0.5759, 0.8197], ["C", "2i", 0.4891, 0.4154, 0.7622], ["P", "2i", 0.2551, 0.9471, 0.1023], ["O", "2i", 0.1845, 0.765, 0.0486], ["O", "2i", 0.1997, 0.9962, 0.1966], ["N", "2i", 0.0192, 0.4365, 0.1856], ["N", "2i", 0.2411, 0.0326, 0.5673], ["N", "2i", 0.3063, 0.4205, 0.9287], ["H", "2i", 0.0285, 0.8326, 0.8255], ["H", "2i", 0.0618, 0.7072, 0.2112], ["H", "2i", 0.0846, 0.2831, 0.6372], ["H", "2i", 0.1736, 0.8442, 0.6739], ["H", "2i", 0.1334, 0.039, 0.3668], ["H", "2i", 0.2349, 0.1481, 0.9008], ["H", "2i", 0.379, 0.1853, 0.3915], ["H", "2i", 0.3409, -0.0463, 0.3617], ["H", "2i", 0.3956, 0.6924, 0.9465], ["H", "2i", 0.3932, 0.1311, 0.7513], ["H", "2i", 0.4334, 0.2994, 0.2007], ["F", "2i", 0.2051, 0.0755, 0.0454], ["F", "2i", 0.4902, 1.0159, 0.0972]], "relaxed_in": "r²SCAN+rVV10", "starting_structure": "a measured one from the Crystallography Open Database"}, "values": {"r²SCAN_gap_without_the_coupling_eV": 1.56, "r²SCAN_gap_with_the_coupling_eV": 1.54, "valence_top_at": "zone-boundary point k = (0.5, −0.5, 0.5)", "conduction_bottom_at": "near k = (0.54, −0.25, 0.54)", "valence_spin_splitting_meV": 0, "valence_spin_splitting_coefficient_α_eV_Å": 0, "conduction_spin_splitting_meV": 0, "conduction_spin_splitting_coefficient_α_eV_Å": 0}, "ground_state": {"method": "r²SCAN+rVV10", "program": "dft", "energy_above_hull_meV_per_atom": 346, "magnetic_order": "none"}, "notes_on_the_results": {"notes": ["Without the coupling, neither edge is a threefold level that lies clear of the other bands, so no split-off energy is given.", "The remaining notes are on the crystal's structure and ground state.", "Its volume ends 6% smaller and its cell's a ends 7% shorter than in the measured structure from which it began. The calculation leaves out thermal and zero-point expansion."]}, "run_times": {"this_property": ["r²SCAN single point, 2 runs (72 atoms): 12 s (18 k-points) and 35 s (60 k-points) on 16 vCPUs (AMD EPYC).", "r²SCAN single point with band energies, 3 runs (72 atoms, 18 k-points): from 29 s (bands at 30 k-points) to 38 s (bands at 60 k-points) on 16 vCPUs (AMD EPYC), summing to 97 s.", "r²SCAN+SOC single point with band energies (72 atoms, 18 k-points, with a search for the band edges over many further k-points): 82 s on 16 vCPUs (AMD EPYC).", "Together these used 60 vCPU-minutes."]}}